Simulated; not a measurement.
{"material": "amorphous MgAl₂O₄", "defect": "C in place of O", "method": "These results are calculated by density functional theory, in the hybrid HSE06 unless a key names another functional. The film is modelled by 6 periodic cells, with no surface, which were chosen from 8 for a low energy and a wide gap. First the learned potential PET-MAD-S 1.6 quenched them from the melt at about 60 K/ps, with springs to keep hot anions from pairing. r²SCAN then aged each by keeping whichever of over 100 local disturbances lowered it, and r²SCAN+rVV10 relaxed it to zero stress. Plain r²SCAN then relaxed its atoms once more. Each site is a random O atom of a cell. The film only relaxes about the defect, and isn't melted or annealed with it, so an impurity that was there during growth may be bonded otherwise. Our plane-wave PAW DFT code relaxed each charge at fixed volume and spin, first in r²SCAN (500 eV) from distorted starts and from the neighbouring charges' structures, and then in HSE06 (450 eV) from the best of those, at the k-point (¼, ¼, ¼), with Γ too for the band edges. Spin–orbit coupling and zero-point motion are left out. Charged cells have Kumagai and Oba's correction, and vertical levels that of Gake et al., both in our own code, with the film's dielectric constants from perturbation theory in r²SCAN, at Γ in one to three of its cells.", "known_error": "In our tests, mostly on vacancies, H and main-group guests in oxides and nitrides, a site's thermodynamic level in HSE06 moved by 0.05 eV in VASP at the same structures (root mean square), by 0.2 in a cell four times as large, and by 0.2 with 60% more starts, which moved a mean of six sites by 0.1. Most hardly moved, and a few by 1 eV or more. Those starts moved HSE06's vertical levels by 0.4 eV, and formation energies in both HSE06 and r²SCAN by 0.2, apart from two sites in Si₃N₄. Where we compared them, HSE06's gaps of such cells lay from about 1.5 eV under measured ones (SiO₂ and AlN) to about 1 over (Nb₂O₅), so whether a level near an edge is in a real film's gap isn't settled.", "check_against_measurements": "In HSE06, eleven vertical levels in amorphous oxides were 0.9 eV from measured absorption, photoemission and detrapping energies (root mean square), which misses our bar of 0.6, though an absorption also has the attraction that these leave out. The error in a change was 1.2 eV, against 2.1 for predicting none. HSE06's thermodynamic levels in two silicate glasses failed against redox potentials in melts: under 80% of pairs were in order, and changes were worse than predicting none. A melt compensates each charge and these cells don't, and the errors follow the defect's charge, by about 1 eV for each unit.", "definitions": "A level is the Fermi level at which two relaxed charges are equal in energy, whatever barrier lies between them. A vertical level keeps the atoms of its first charge, and has no attraction between electron and hole. Each method's edges are its own highest filled and lowest empty levels of the same cell with nothing added. They can be tail states, and they and the film's own traps can lie on the miscoordinated atoms that a fast quench leaves. U is the level at which a charge gains an electron less that at which it loses one. It is given only at sites where every carrier is on or beside the defect, so its mean needn't be the difference of the mean levels. A carrier counts as spread if under about half of it lies in a sphere of 15 atoms' volume. So small a cell can't hold a shallow, hydrogen-like state. A state with no unpaired electron is spin-restricted. Each method has its own state of each charge, which is the lowest that it found, except that one with a spread carrier has to be 0.7 eV lower to count, and one with a carrier trapped elsewhere 0.5 eV. Charges that weren't tried can be lower, as the film itself can trap further carriers. A bond is any contact within 0.45 Å of the covalent radii's sum that no third atom bridges at over 80°. Formation energies have the Fermi level at the method's own valence edge, and exchange atoms with graphite and O₂ molecules. They leave out what the glass itself gained, where undoing the defect shows a gain. An atom's spin or share is that in its Voronoi cell.", "charges_tried": ["+2", "+1", "0", "−1", "−2"], "site": "4 of 6", "place_angstrom": [8.31, 2.92, 7.04], "bonds_of_the_O_that_was_there_in_r2scan": "Al at 1.76, Al at 1.80, Mg at 1.96 Å", "the_host_cells_atoms_by_number_of_bonds_in_r2scan": {"Al": {"4": 17, "5": 12, "6": 1}, "Mg": {"4": 2, "5": 10, "6": 3}, "O": {"3": 31, "4": 28, "5": 1}}, "structure_before_relaxing_made_from_the_r2scan_host": {"lattice_angstrom": [[10.444, 0.222, -0.094], [0.224, 10.214, -0.147], [-0.093, -0.145, 10.696]], "positions_angstrom": {"Al1": [1.56, 7.45, 5.1], "Al2": [9.04, 6.85, 1.68], "Al3": [9.81, 1.46, 1.77], "Al4": [3.2, 3.42, 0.84], "Al5": [8.44, 3.86, 2.87], "Al6": [8.09, 1.88, 8.45], "Al7": [9.81, 1.36, 4.62], "Al8": [7.35, 6.23, 4.12], "Al9": [9.14, 6.56, 6.67], "Al10": [1.12, 4.91, 5.64], "Al11": [6.88, 1.6, 2.47], "Al12": [9.56, 4.02, 7.74], "Al13": [4.34, 8.57, 5.95], "Al14": [4.89, 1.39, 5.29], "Al15": [9.99, 6.61, 9.59], "Al16": [1.63, 2.19, 6.66], "Al17": [5.8, 3.65, 0.7], "Al18": [0.41, 9.26, 9.66], "Al19": [5.21, 4.76, 3.37], "Al20": [2.48, 5.48, 3.13], "Al21": [4.63, 5.59, 9.39], "Al22": [2.87, 0.14, 8.32], "Al23": [5.43, 0.89, 10.17], "Al24": [9.54, 8.55, 4.09], "Al25": [2.09, 7.3, 8.08], "Al26": [6.61, 6.91, 7.16], "Al27": [8.11, 9.04, 8.88], "Al28": [4.19, 0.54, 2.51], "Al29": [6.11, 6.61, 1.08], "Al30": [0.45, 1.93, 9.69], "Mg31": [7.06, 9.34, 1.25], "Mg32": [1.3, 8.36, 2.09], "Mg33": [10.09, 9.68, 6.64], "Mg34": [7.19, 3.07, 5.45], "Mg35": [5.02, 8.3, 9.54], "Mg36": [2.17, 4.36, 9.06], "Mg37": [2.09, 2.47, 3.36], "Mg38": [4.05, 5.4, 6.24], "Mg39": [6.93, 9.64, 4.4], "Mg40": [0.44, 4.18, 1.06], "Mg41": [4.25, 7.99, 2.67], "Mg42": [4.82, 2.73, 8.03], "Mg43": [2.34, 0.21, 0.55], "Mg44": [2.3, 10.03, 4.06], "Mg45": [2.82, 6.97, 0.18], "O46": [9.09, 5.72, 8.35], "O47": [3.42, 5.05, -0.1], "O48": [1.19, 6.08, 9.14], "O49": [3.03, 9.58, 2.22], "O50": [10.14, 7.71, 5.7], "O51": [7.15, 3.19, 1.75], "O52": [6.05, 5.21, 0.01], "O53": [2.13, 6.29, 6.5], "O54": [0.07, 0.75, 0.32], "O55": [0.87, 3.11, 7.97], "O56": [8.77, 2.72, 4.21], "O57": [1.8, 3.33, 5.32], "O58": [7.84, 7.93, 4.11], "O59": [1.18, 5.92, 4.21], "O60": [5.8, 6.38, 2.85], "O61": [5.37, 2.8, 6.18], "O62": [1.35, 0.5, 9.12], "O63": [10.02, 5.01, 6.24], "O64": [6.7, 9.49, 9.87], "O65": [6.29, 1.48, 4.11], "O66": [3.06, 1.74, 1.6], "O67": [0.76, 8.47, 8.05], "O68": [2.63, 6.87, 2.15], "O69": [5.97, 6.66, 8.73], "O70": [1.65, 8.66, 0.1], "O71": [5.64, 9.43, 2.85], "O72": [3.16, 1.57, 7.33], "O73": [8.26, 0.61, 2.05], "O74": [6.42, 1.73, 8.91], "O75": [8.63, 5.62, 2.92], "O76": [0.89, 8.78, 4.16], "O77": [5.43, 9.94, 5.75], "O78": [9.87, 8.18, 2.36], "O79": [3.94, -0.04, 9.73], "O80": [4.83, 7.7, 0.66], "O81": [3.22, 8.86, 7.28], "O82": [6.76, 4.44, 4.1], "O83": [4.64, 3.85, 2.01], "O84": [7.59, 6.01, 5.95], "O85": [9.02, 10.15, 4.85], "O86": [0.5, 1.07, 3.29], "O87": [0.56, 0.92, 6.05], "O88": [10.03, 6.04, 0.49], "O89": [8.81, 0.24, 8.41], "O90": [9.7, 3.21, 1.79], "O91": [2.01, 4.08, 2.23], "O92": [7.96, 8.05, 7.43], "O93": [5.66, 0.99, 1.31], "O94": [7.58, 7.48, 1.01], "O95": [4.03, 4.53, 8.05], "O96": [3.52, 1.23, 4.17], "O97": [3.22, 8.22, 4.66], "O98": [5.18, 7.06, 6.16], "O99": [3.52, 7.06, 9.07], "O100": [1.53, 3.05, 10.5], "O101": [9.43, 8.31, 9.82], "O102": [4.6, 2.6, 10.32], "O103": [3.79, 5.1, 4.29], "O104": [9.31, 2.89, 9.31], "C105": [8.31, 2.92, 7.04]}}, "gap_in_hse06_ev": 5.07, "gap_in_r2scan_ev": 3.99, "levels": [{"charges": "+2/+1", "above_valence_edge_in_hse06_ev": 1.95, "below_conduction_edge_in_hse06_ev": 3.12, "above_valence_edge_in_r2scan_ev": 1.02}, {"charges": "+1/0", "above_valence_edge_in_hse06_ev": 2.61, "below_conduction_edge_in_hse06_ev": 2.46, "above_valence_edge_in_r2scan_ev": 1.54}, {"charges": "0/−1", "above_valence_edge_in_hse06_ev": 2.44, "below_conduction_edge_in_hse06_ev": 2.63, "above_valence_edge_in_r2scan_ev": 1.6}, {"charges": "−1/−2", "above_valence_edge_in_hse06_ev": 3.7, "below_conduction_edge_in_hse06_ev": 1.37, "above_valence_edge_in_r2scan_ev": 2.91}, {"charges": "+1/−1", "above_valence_edge_in_hse06_ev": 2.52, "below_conduction_edge_in_hse06_ev": 2.55, "above_valence_edge_in_r2scan_ev": 1.57}], "vertical_levels": [{"from_charge": "+2", "to_charge": "+1", "above_valence_edge_in_hse06_ev": 4.09, "below_conduction_edge_in_hse06_ev": 0.98}, {"from_charge": "+1", "to_charge": "+2", "above_valence_edge_in_hse06_ev": 0.7, "below_conduction_edge_in_hse06_ev": 4.36}, {"from_charge": "+1", "to_charge": "0", "above_valence_edge_in_hse06_ev": 4.78, "below_conduction_edge_in_hse06_ev": 0.29}, {"from_charge": "0", "to_charge": "+1", "above_valence_edge_in_hse06_ev": 0.12, "below_conduction_edge_in_hse06_ev": 4.95}, {"from_charge": "0", "to_charge": "−1", "above_valence_edge_in_hse06_ev": 4.74, "below_conduction_edge_in_hse06_ev": 0.33}, {"from_charge": "−1", "to_charge": "0", "above_valence_edge_in_hse06_ev": 0.9, "below_conduction_edge_in_hse06_ev": 4.17}, {"from_charge": "−1", "to_charge": "−2", "above_valence_edge_in_hse06_ev": 4.95, "below_conduction_edge_in_hse06_ev": 0.12}, {"from_charge": "−2", "to_charge": "−1", "above_valence_edge_in_hse06_ev": 2.44, "below_conduction_edge_in_hse06_ev": 2.63}], "u_by_charge_in_hse06_ev": {"+1": 0.66, "0": -0.18, "−1": 1.26}, "states_in_hse06": [{"charge": "+2", "unpaired_electrons": 0, "carriers": "on or beside the defect", "lowest_of_the_charges_tried_at_fermi_levels": "below 1.95 eV", "formation_energy_in_r2scan_ev": 6.84, "correction_included_in_hse06_ev": 0.92, "bonds_of_the_added_C": "O at 1.28, Al at 2.03, Al at 2.08 Å", "new_bonds_between_anions": ["O104–C105 at 1.29 Å"], "other_minima": [{"uncorrected_energy_over_this_in_hse06_ev": 0.12, "unpaired_electrons": 0}], "unpaired_electrons_tried_in_either_method": [0, 2], "starts": {"HSE06": 2, "r²SCAN": 21}, "largest_force_ev_per_angstrom": 0.021, "relaxed_positions_of_atoms_that_moved_over_0.15_angstrom": {"Al1": [1.52, 7.53, 5.23], "Al6": [7.29, 1.67, 7.73], "Al9": [9.04, 6.73, 6.65], "Al12": [10.05, 4.58, 7.97], "Al13": [4.51, 8.66, 6.11], "Al14": [5.13, 1.35, 5.3], "Al15": [9.95, 6.93, 9.52], "Al18": [0.49, 9.17, 9.86], "Al22": [2.85, 0.13, 8.48], "Al23": [5.22, 0.83, 10.22], "Al25": [1.87, 6.66, 8.22], "Al27": [7.91, 9.13, 8.72], "Al28": [4.43, 0.62, 2.74], "Al30": [0.52, 1.75, 9.61], "Mg31": [7.13, 9.34, 1.06], "Mg32": [1.34, 8.28, 2.24], "Mg33": [9.95, 9.86, 6.52], "Mg34": [7.55, 3.73, 5.63], "Mg35": [4.81, 8.26, 9.36], "Mg36": [2.33, 3.95, 9.12], "Mg37": [2.19, 2.49, 3.49], "Mg38": [3.99, 5.57, 6.26], "Mg39": [7.02, 9.49, 4.32], "Mg41": [4.44, 8.02, 2.52], "Mg43": [2.42, 0.2, 0.92], "Mg44": [2.37, 10.03, 4.21], "Mg45": [2.93, 6.96, 0.35], "O46": [9.01, 6.04, 8.35], "O48": [0.94, 5.31, 8.9], "O49": [3.25, 9.6, 2.47], "O50": [10.2, 7.91, 5.86], "O54": [0.27, 0.71, 0.32], "O55": [0.85, 2.9, 8.07], "O56": [8.8, 2.85, 4.29], "O58": [7.98, 7.8, 4.27], "O61": [6.16, 2.38, 6.42], "O62": [1.08, 0.2, 8.8], "O64": [6.49, 9.42, 9.75], "O65": [5.95, 1.51, 3.76], "O66": [3.2, 1.77, 1.88], "O67": [0.66, 7.82, 8.6], "O68": [2.78, 6.9, 2.29], "O69": [5.76, 6.58, 8.62], "O70": [1.7, 8.62, 0.34], "O71": [5.86, 9.34, 2.75], "O72": [3.11, 1.59, 7.48], "O74": [6.07, 1.59, 8.9], "O77": [5.66, 9.91, 5.66], "O79": [3.61, 0.06, 10.06], "O81": [3.94, 9.02, 7.69], "O84": [7.58, 5.8, 6.01], "O85": [8.99, 10.2, 4.67], "O88": [10.17, 6.22, 0.39], "O89": [8.29, 0.25, 7.84], "O92": [7.81, 8.01, 7.34], "O96": [3.53, 1.28, 4.51], "O97": [3.05, 8.44, 5.21], "O98": [5.24, 7.07, 6.01], "O99": [3.3, 6.85, 9.12], "O100": [1.56, 2.82, 10.56], "O101": [9.24, 8.66, 9.83], "O104": [9.17, 2.39, 9.28], "C105": [8.75, 3.05, 8.27]}}, {"charge": "+1", "unpaired_electrons": 1, "carriers": "on or beside the defect", "lowest_of_the_charges_tried_at_fermi_levels": "above 1.95 eV and below 2.52 eV", "formation_energy_in_r2scan_ev": 7.86, "correction_included_in_hse06_ev": 0.19, "bonds_of_the_added_C": "O at 1.41, Al at 1.97, Al at 1.98 Å", "new_bonds_between_anions": ["O56–C105 at 1.41 Å"], "atoms_with_most_spin": [{"atom": "C105", "spin": 0.69}, {"atom": "O56", "spin": 0.12, "from_the_added_atom_angstrom": 1.4, "bonds": "C at 1.41, Al at 1.78, Mg at 2.01 Å"}], "other_minima": [{"uncorrected_energy_over_this_in_hse06_ev": 0.6, "unpaired_electrons": 1}, {"uncorrected_energy_over_this_in_hse06_ev": 1.03, "unpaired_electrons": 3}], "unpaired_electrons_tried_in_either_method": [1, 3], "starts": {"HSE06": 3, "r²SCAN": 21}, "largest_force_ev_per_angstrom": 0.03, "relaxed_positions_of_atoms_that_moved_over_0.15_angstrom": {"Al2": [9.04, 6.97, 1.54], "Al5": [8.18, 4.1, 2.61], "Al6": [8.17, 1.7, 8.33], "Al7": [9.96, 1.16, 4.84], "Al9": [9.19, 6.43, 6.61], "Al11": [6.83, 1.63, 2.32], "Al12": [9.72, 3.98, 7.71], "Al14": [4.53, 1.35, 5.66], "Al17": [5.71, 3.71, 0.57], "Al27": [8.09, 8.9, 9.03], "Mg33": [9.74, 9.29, 6.77], "Mg34": [6.98, 2.87, 5.28], "Mg40": [0.38, 4.15, 1.19], "Mg42": [4.96, 2.8, 8.1], "O51": [7.11, 3.2, 1.52], "O55": [1.03, 3.09, 8.0], "O56": [8.97, 2.56, 5.29], "O65": [6.39, 1.53, 3.98], "O72": [3.3, 1.46, 7.19], "O75": [8.58, 5.77, 2.81], "O82": [6.89, 4.33, 3.93], "O85": [9.06, 10.06, 4.98], "O87": [0.91, 0.79, 5.98], "O89": [8.91, 0.08, 8.65], "O90": [9.6, 3.24, 2.09], "O101": [9.44, 8.18, 9.89], "C105": [8.72, 2.63, 6.68]}}, {"charge": "0", "unpaired_electrons": 2, "carriers": "on or beside the defect", "formation_energy_in_r2scan_ev": 9.4, "bonds_of_the_added_C": "Al at 1.93, Al at 1.96, Mg at 2.17 Å", "atoms_with_most_spin": [{"atom": "C105", "spin": 1.5}, {"atom": "O104", "spin": 0.11, "from_the_added_atom_angstrom": 2.5, "bonds": "Al at 1.77, Al at 1.81, Al at 2.03 Å"}], "other_minima": [{"uncorrected_energy_over_this_in_hse06_ev": 0.13, "unpaired_electrons": 2}, {"uncorrected_energy_over_this_in_hse06_ev": 0.31, "unpaired_electrons": 0}], "unpaired_electrons_tried_in_either_method": [0, 2], "starts": {"HSE06": 3, "r²SCAN": 23}, "largest_force_ev_per_angstrom": 0.028, "relaxed_positions_of_atoms_that_moved_over_0.15_angstrom": {"Al6": [8.1, 1.73, 8.5], "Mg34": [7.08, 2.98, 5.3], "O89": [8.89, 0.14, 8.58], "C105": [8.51, 2.74, 6.91]}}, {"charge": "−1", "unpaired_electrons": 1, "carriers": "on or beside the defect", "lowest_of_the_charges_tried_at_fermi_levels": "above 2.52 eV and below 3.70 eV", "formation_energy_in_r2scan_ev": 11.01, "correction_included_in_hse06_ev": 0.16, "bonds_of_the_added_C": "Al at 1.97, Al at 2.00, Al at 2.08, Mg at 2.20 Å", "atoms_with_most_spin": [{"atom": "C105", "spin": 0.73}], "unpaired_electrons_tried_in_either_method": [1], "starts": {"HSE06": 1, "r²SCAN": 15}, "largest_force_ev_per_angstrom": 0.02, "relaxed_positions_of_atoms_that_moved_over_0.15_angstrom": {"Al3": [9.76, 1.45, 1.95], "Al5": [8.45, 3.88, 2.62], "Al6": [8.2, 1.78, 8.3], "Al7": [9.63, 1.53, 4.89], "Al10": [1.15, 4.8, 5.75], "Al12": [9.7, 4.0, 7.49], "Al30": [0.37, 1.81, 9.97], "Mg34": [7.11, 2.92, 5.25], "Mg44": [2.15, 10.09, 4.15], "O46": [9.2, 5.68, 8.22], "O54": [0.08, 0.7, 0.5], "O55": [1.1, 3.56, 7.56], "O56": [8.49, 2.5, 3.73], "O57": [1.82, 3.28, 5.15], "O63": [9.92, 5.09, 5.99], "O86": [0.42, 1.16, 3.47], "O87": [0.74, 0.8, 6.06], "O89": [8.93, 0.15, 8.58], "O90": [9.77, 3.21, 1.63], "O104": [9.47, 2.83, 9.1], "C105": [8.81, 2.47, 6.56]}}, {"charge": "−2", "unpaired_electrons": 0, "lowest_of_the_charges_tried_at_fermi_levels": "above 3.70 eV", "formation_energy_in_r2scan_ev": 13.92, "correction_included_in_hse06_ev": 0.75, "bonds_of_the_added_C": "Al at 1.91, Al at 1.95, Al at 1.99, Mg at 2.10 Å", "unpaired_electrons_tried_in_either_method": [0], "starts": {"HSE06": 1, "r²SCAN": 6}, "largest_force_ev_per_angstrom": 0.025, "relaxed_positions_of_atoms_that_moved_over_0.15_angstrom": {"Al3": [9.74, 1.49, 2.02], "Al5": [8.43, 3.89, 2.64], "Al6": [8.26, 1.77, 8.27], "Al7": [9.59, 1.55, 4.96], "Al10": [1.16, 4.78, 5.79], "Al11": [7.01, 1.67, 2.53], "Al12": [9.65, 3.93, 7.43], "Al30": [0.35, 1.82, 10.02], "Mg44": [2.12, 10.11, 4.2], "O46": [9.19, 5.67, 8.19], "O51": [7.16, 3.21, 1.59], "O54": [0.12, 0.74, 0.6], "O55": [1.09, 3.59, 7.53], "O56": [8.49, 2.44, 3.66], "O57": [1.84, 3.27, 5.17], "O63": [9.91, 5.07, 5.95], "O86": [0.42, 1.18, 3.51], "O87": [0.84, 0.72, 6.05], "O89": [8.98, 0.12, 8.71], "O104": [9.45, 2.86, 9.17], "C105": [8.77, 2.42, 6.55]}}]}